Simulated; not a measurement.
{"formula": "Ba4Ga2Al3", "space_group": "C2/m", "property": "relaxed structure and formation energy", "method": {"name": "r²SCAN", "program": "dft", "known_error": "On alloys and other crystals with few anions or none in our tests, it missed measured formation enthalpies by 0.05 eV per atom and volumes by 1.5% on average. Its competing phases and elements may have used any of our builds. Put on one zero, their energies agreed within 0.13 meV per atom in nine of ten, but about one magnetic run in fifty ended in another state."}, "notes": ["A learned potential took the relaxation's first steps, and DFT finished it. No distortion of lower symmetry was looked for, except any that an order of spins or orbitals brings, so the crystal may be unstable against one.", "The hull is built from a list of measured and predicted phases of these elements, in the same method. Most of those were relaxed by a learned potential and then loosely by DFT, which in a few left the potential's cell as it was.", "The states at the Fermi level are averaged over about 0.1 eV.", "A label such as Ba1 counts that element's sites, in the structure's order.", "The formation energy is relative to bcc Ba, α-Ga and fcc Al."], "caution": "Some of these results are doubtful; see the notes after them.", "values": {"formation_energy_eV_per_atom": -0.306, "energy_above_hull_meV_per_atom": 93, "cohesive_energy_eV_per_atom": 3.04, "band_gap_eV": 0.0, "states_at_fermi_level_per_eV_per_atom": 0.73, "unenhanced_sommerfeld_coefficient_mJ_per_K2_per_mol_of_atoms": 1.72, "density_g_per_cm3": 4.36, "volume_Å3_per_atom": 32.58, "magnetic_order": "ferromagnetic", "kind_of_order_is_decided_in_this_method": false, "net_moment_μB_per_formula_unit": 1.04, "dimensions_of_bonding": 3, "is_polar": false, "nearest_neighbours_Å": {"Ga–Al": 2.67, "Al–Al": 2.72, "Ba–Ga": 3.43}, "neighbours": {"Ba1": "3 Ga at 3.48 Å, 4 Al (2 at 3.62, 1 at 3.76 and 1 at 4.15 Å) and 7 Ba at 3.90 to 4.32 Å", "Ba2": "2 Ga at 3.43 and 3.55 Å, 6 Al (2 at 3.55, 2 at 3.69 and 2 at 3.75 Å) and 6 Ba at 3.63 to 4.32 Å", "Ga": "4 Al (2 at 2.67 and 2 at 2.81 Å) and 5 Ba (1 at 3.43, 3 at 3.48 and 1 at 3.55 Å)", "Al1": "2 Al at 2.72 Å, 4 Ga at 2.81 Å and 4 Ba at 3.69 Å", "Al2": "2 Ga at 2.67 Å, 1 Al at 2.72 Å and 7 Ba at 3.55 to 3.76 Å"}, "shortest_distances_of_other_pairs_Å": {"Ga–Ga": 3.6}, "lowest_mixture_of_other_formulas": [{"formula": "Ba4GaAl4", "space_group": "P-3m1", "share_of_atoms": 0.525, "formation_energy_eV_per_atom": -0.344, "structure_is_from": "our own calculations"}, {"formula": "Ba3Ga2Al3", "space_group": "P6_3/mmc", "share_of_atoms": 0.267, "formation_energy_eV_per_atom": -0.426, "structure_is_from": "the Materials Project"}, {"formula": "Ba8Ga7", "space_group": "P2_13", "share_of_atoms": 0.208, "formation_energy_eV_per_atom": -0.468, "structure_is_from": "the Materials Project"}], "energy_above_that_mixture_meV_per_atom": 86}, "structure": {"cell": {"a": 17.63, "b": 4.321, "c": 8.012, "beta": 106.13}, "sites": [["Ba", "4i", 0.2434, 0, 0.2068], ["Ba", "4i", 0.4254, 0, 0.6168], ["Ga", "4i", 0.402, 0, 0.0273], ["Al", "2a", 0, 0, 0], ["Al", "4i", 0.0898, 0, 0.7734]], "relaxed_in": "r²SCAN", "before_relaxation": {"source": "a calculated one from the Alexandria database", "space_group": "C2/m", "cell": {"a": 17.738, "b": 4.357, "c": 7.981, "beta": 105.79}, "sites": [["Ba", "4i", 0.242, 0, 0.207], ["Ba", "4i", 0.4254, 0, 0.6188], ["Ga", "4i", 0.4018, 0, 0.0309], ["Al", "2a", 0, 0, 0], ["Al", "4i", 0.0884, 0, 0.766]]}}, "notes_on_the_results": {"notes": ["The crystal lies 93 meV per atom above another structure of this formula, one from our own calculations in space group P6_3/mmc. That structure has a formation energy of −0.398 eV per atom and 30.9 Å³ per atom, and is listed with 18 atoms in its primitive cell. On its own mesh of k-points, that structure's gap is zero in r²SCAN.", "The magnetic order is undecided, since a rougher run with opposed spins, which are slight within the atomic spheres, ended near or below parallel spins and wasn't followed up. DFT often gives a metal weak moments that the real one lacks, so this one's may not be real."]}, "run_times": {"relaxation_and_ground_state": ["The learned potential PET-MAD, first guess at the structure, which DFT may not use (9 atoms): 19 s on 4 vCPUs (AMD EPYC).", "r²SCAN single point, 2 runs (9 atoms): 12 s (135 k-points, light settings) and 18 s (36 k-points, spin-polarised) on 4 vCPUs (AMD EPYC).", "r²SCAN single point, 11 runs: from 9 s to 28 s (both of those: 9 atoms, 135 k-points, spin-polarised, light settings) on 16 vCPUs (AMD EPYC), summing to 2.8 min.", "r²SCAN relaxation, 4 runs (9 atoms): from 11 s (135 k-points, 6 steps) to 43 s (135 k-points, spin-polarised, 6 steps) on 16 vCPUs (AMD EPYC), summing to 88 s.", "r²SCAN single point with band energies (9 atoms, 288 k-points, bands at 225 k-points, spin-polarised): 33 s on 16 vCPUs (AMD EPYC).", "Together these used 80 vCPU-minutes."]}}